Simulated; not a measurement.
{"formula": "ScMgPtGa", "space_group": "F-43m", "property": "plasma frequency and Fermi velocity", "method": {"name": "r²SCAN", "program": "The DFT code and BoltzTraP2 26.3.1", "known_error": "In our tests on 28 metals, its plasma frequencies missed the measured ones by 13% in the median and were mostly too high, most of all in the magnets Fe and FeSn, at 1.7 and 2.6 times the measured."}, "notes": ["BoltzTraP2 interpolated the bands from 104 irreducible k-points. The sums over the Fermi surface are at 300 K, without spin–orbit coupling. The plasma frequency is Drude's, unscreened. All electrons are taken to have one mean free path λ, which isn't calculated. Correlations that make electrons heavier are left out."], "values": {"plasma_frequency_eV": 6.07, "rms_fermi_velocity_1e5_m_per_s": 7.38, "resistivity_times_mean_free_path_1e-16_ohm_m2": 10.3}, "structure": {"cell": {"a": 6.505}, "sites": [["Sc", "4a", 0, 0, 0], ["Mg", "4b", 0.5, 0.5, 0.5], ["Pt", "4c", 0.25, 0.25, 0.25], ["Ga", "4d", 0.75, 0.75, 0.75]], "relaxed_in": "r²SCAN", "starting_structure": "a calculated one from the Alexandria database"}, "ground_state": {"method": "r²SCAN", "program": "dft", "energy_above_hull_meV_per_atom": 84, "magnetic_order": "none"}, "notes_on_the_results": {"notes": ["On their own k-mesh, these sums have 0.44 states per eV and atom at the Fermi level."]}, "run_times": {"this_property": ["r²SCAN single point with band energies, 3 runs (4 atoms, 9×9×9 k-mesh): from 9 s (bands at 45 k-points) to 14 s (bands at 320 k-points) on 4 vCPUs (AMD EPYC), summing to 34 s.", "BoltzTraP2, band interpolation and Boltzmann transport, 2 runs (4 atoms, 3 bands): 7 s (45 irreducible k-points) and 7 s (104 irreducible k-points) on 4 vCPUs (AMD EPYC).", "Together these used 3.2 vCPU-minutes."]}}